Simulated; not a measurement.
{"formula": "MnIrAsO6", "space_group": "P-31c", "property": "magnetic moments under pressure", "method": {"name": "r²SCAN+U (U = 1.7 eV on Mn), from cells of slightly less and more volume with the shape and atoms relaxed, at 0 K", "program": "dft", "known_error": "In our tests of r²SCAN on three strongly magnetic metals, the net moment's fall with pressure was within 12% of the measured one in two of them, but three times too small in YFe₂, and in 29 crystals whose d ln m/d ln V was 1 or more, another meta-GGA found no magnetic order in half, and typically differed by a factor of two in the rest."}, "notes": ["The values leave out spin–orbit coupling.", "The remaining notes are on the crystal's structure and ground state.", "The magnetic orders were compared without spin–orbit coupling, which is strong on Ir, and can change which is lowest.", "r²SCAN+U can choose the wrong magnetic order, or give one to a crystal that really has none."], "caution": "The crystal's structure or ground state is in some doubt; see the notes after the results.", "values": {"log_moment_slope_with_log_volume": 0.75, "hydrostatic_bulk_modulus_GPa": 115}, "structure": {"cell": {"a": 4.996, "c": 8.939}, "sites": [["Mn", "2b", 0, 0, 0], ["Ir", "2c", "1/3", "2/3", 0.25], ["As", "2d", "2/3", "1/3", 0.25], ["O", "12i", 0.0168, 0.3658, 0.636]], "relaxed_in": "r²SCAN+U (U = 1.7 eV on Mn)", "starting_structure": "a calculated one from the Alexandria database"}, "ground_state": {"method": "r²SCAN+U", "program": "dft", "energy_above_hull_meV_per_atom": 78, "magnetic_order": "ferrimagnetic"}, "notes_on_the_results": {"notes": ["With 2% less and more volume (steps of 0.02 in ln V), and the shape and atoms relaxed, in the same magnetic order, the pressure changes by +2.40 and −2.19 GPa, which is a bulk modulus of 115 GPa. Each 1% of volume changes a by 0.16% and c by 0.69%.", "The integral of the spin density's size, which is 0.71 μB per atom, changes by −1.58% when squeezed and by +1.40% when stretched, so d ln m/d ln V is 0.75. The net moment doesn't change.", "The remaining notes are on the crystal's structure and ground state.", "The crystal comes out as a metal with its U, which suits insulators: a U favours moments, and an order of charges or orbitals that would open a gap can be missed."]}, "run_times": {"this_property": ["r²SCAN+U relaxation in a fixed cell, 5 runs (18 atoms, 600 k-points, spin-polarised): from 22 s (1 step) to 44 s (4 steps) on 16 vCPUs (AMD EPYC), summing to 2.8 min."]}}